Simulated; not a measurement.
{"formula": "HfZr3Nb8", "space_group": "R3m", "property": "relaxed structure and formation energy", "method": {"name": "r²SCAN", "program": "dft", "known_error": "On alloys and other crystals with few anions or none in our tests, it missed measured formation enthalpies by 0.05 eV per atom and volumes by 1.5% on average. Its competing phases and elements may have used any of our builds. Put on one zero, their energies agreed within 0.13 meV per atom in nine of ten, but about one magnetic run in fifty ended in another state."}, "notes": ["A learned potential took the relaxation's first steps, and DFT finished it. No distortion of lower symmetry was looked for, except any that an order of spins or orbitals brings, so the crystal may be unstable against one.", "The values with spin–orbit coupling rest on a further run, with no atom moved and the spins started along c. All the others leave it out.", "The hull is built from a list of measured and predicted phases of these elements, in the same method. Most of those were relaxed by a learned potential and then loosely by DFT, which in a few left the potential's cell as it was.", "In our tests the cohesive energies of 22 transition metals missed by 0.4 eV per atom on average, and a compound carries its elements' errors in proportion.", "The states at the Fermi level are averaged over about 0.1 eV.", "A label such as Zr1 counts that element's sites, in the structure's order.", "The formation energy is relative to hcp Hf, ω-Zr (lower in r²SCAN than its usual form) and bcc Nb.", "Our list of phases has no other structure of this formula, so none was compared."], "caution": "Some of these results are doubtful; see the notes after them.", "values": {"formation_energy_eV_per_atom": 0.056, "energy_above_hull_meV_per_atom": 63, "cohesive_energy_eV_per_atom": 6.19, "band_gap_eV": 0.0, "states_at_fermi_level_per_eV_per_atom": 1.79, "unenhanced_sommerfeld_coefficient_mJ_per_K2_per_mol_of_atoms": 4.23, "density_g_per_cm3": 8.24, "volume_Å3_per_atom": 20.07, "magnetic_order": "ferromagnetic", "kind_of_order_is_decided_in_this_method": false, "net_moment_μB_per_formula_unit": 1.92, "formation_energy_with_spin_orbit_eV_per_atom": 0.055, "band_gap_with_spin_orbit_eV": 0.0, "states_at_fermi_level_with_spin_orbit_per_eV_per_atom": 1.8, "dimensions_of_bonding": 3, "is_polar": true, "nearest_neighbours_Å": {"Nb–Nb": 2.76, "Hf–Nb": 3.23, "Zr–Nb": 3.23}, "neighbours": {"Hf": "12 Nb (3 at 3.23, 6 at 3.24 and 3 at 3.25 Å) and 4 Zr at 3.39 Å", "Zr1": "12 Nb (9 at 3.25 and 3 at 3.27 Å), 1 Hf at 3.39 Å and 3 Zr at 3.40 Å", "Zr2": "12 Nb (3 at 3.25 and 9 at 3.26 Å) and 4 Zr at 3.40 Å", "Zr3": "12 Nb (3 at 3.23 and 9 at 3.25 Å), 3 Hf at 3.39 Å and 1 Zr at 3.40 Å", "Nb1": "6 Nb (3 at 2.76 and 3 at 2.77 Å), 3 Hf at 3.25 Å and 3 Zr at 3.25 Å [icosahedron]", "Nb2": "6 Nb (3 at 2.78 and 3 at 2.79 Å) and 6 Zr at 3.25 Å [icosahedron]", "Nb3": "6 Nb (3 at 2.77, 2 at 2.78 and 1 at 2.79 Å), 1 Hf at 3.23 Å and 5 Zr (2 at 3.25, 2 at 3.26 and 1 at 3.27 Å) [icosahedron]", "Nb4": "6 Nb (1 at 2.76, 2 at 2.77 and 3 at 2.78 Å), 4 Zr (1 at 3.23, 2 at 3.25 and 1 at 3.26 Å) and 2 Hf at 3.24 Å [icosahedron]"}, "lowest_mixture_of_other_formulas": [{"formula": "Nb", "share_of_atoms": 0.667}, {"formula": "HfZr2", "space_group": "P6/mmm", "share_of_atoms": 0.25, "formation_energy_eV_per_atom": -0.03, "structure_is_from": "OQMD"}, {"formula": "Zr", "share_of_atoms": 0.083}], "energy_above_that_mixture_meV_per_atom": 63}, "structure": {"cell": {"a": 5.544, "c": 27.147}, "sites": [["Hf", "3a", 0, 0, 0], ["Zr", "3a", 0, 0, 0.1248], ["Zr", "3a", 0, 0, 0.5001], ["Zr", "3a", 0, 0, 0.6254], ["Nb", "3a", 0, 0, 0.3128], ["Nb", "3a", 0, 0, 0.8123], ["Nb", "9b", 0.1664, 0.8336, 0.8964], ["Nb", "9b", 0.1669, 0.8331, 0.3954]], "relaxed_in": "r²SCAN", "before_relaxation": {"source": "a calculated one from the Alexandria database", "space_group": "R3m", "cell": {"a": 5.557, "c": 27.255}, "sites": [["Hf", "3a", 0, 0, 0], ["Zr", "3a", 0, 0, 0.1248], ["Zr", "3a", 0, 0, 0.5001], ["Zr", "3a", 0, 0, 0.6252], ["Nb", "3a", 0, 0, 0.3127], ["Nb", "3a", 0, 0, 0.8123], ["Nb", "9b", 0.1664, 0.8336, 0.8963], ["Nb", "9b", 0.1668, 0.8332, 0.3954]]}}, "notes_on_the_results": {"notes": ["The magnetic order is undecided, since the lowest states are too close to rank with confidence. DFT often gives a metal weak moments that the real one lacks, so this one's may not be real."]}, "run_times": {"relaxation_and_ground_state": ["The learned potential PET-MAD, first guess at the structure, which DFT may not use (12 atoms): 12 s on 4 vCPUs (AMD EPYC).", "r²SCAN single point, 11 runs (12 atoms): from 18 s (196 k-points, light settings) to 79 s (196 k-points, spin-polarised, light settings) on 4 vCPUs, summing to 8.8 min.", "r²SCAN single point (12 atoms, 392 k-points, spin-polarised): 26 s on 16 vCPUs (AMD EPYC).", "r²SCAN relaxation (12 atoms, 196 k-points, spin-polarised, 5 steps): 20 s on 16 vCPUs (AMD EPYC).", "r²SCAN single point with band energies (12 atoms, 392 k-points, bands at 98 k-points, spin-polarised): 40 s on 16 vCPUs (AMD EPYC).", "r²SCAN single point with density of states (12 atoms, 108 k-points, 864-point k-mesh for the density of states, spin-polarised): 24 s on 16 vCPUs (AMD EPYC).", "r²SCAN+SOC single point with density of states (12 atoms, 108 k-points, 864-point k-mesh for the density of states): 70 s on 16 vCPUs (AMD EPYC).", "Together these used 84 vCPU-minutes."]}}